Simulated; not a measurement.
{"formula": "Ti2Ru3Ge", "space_group": "Cmmm", "property": "band gap", "method": {"name": "HSE06, without phonons or spin–orbit coupling", "program": "dft", "known_error": "In our tests HSE06 closed several narrow gaps, of up to 0.3 eV, and an optical one of 0.75 eV. A zero can also be false where the real crystal has a lower symmetry."}, "values": {"band_gap_eV": 0.0}, "structure": {"cell": {"a": 4.26, "b": 12.854, "c": 3.077}, "sites": [["Ti", "4i", 0, 0.336, 0], ["Ru", "2c", 0.5, 0, 0.5], ["Ru", "4j", 0, 0.1664, 0.5], ["Ge", "2a", 0, 0, 0]], "relaxed_in": "r²SCAN", "starting_structure": "a calculated one from the Alexandria database"}, "ground_state": {"method": "r²SCAN", "program": "dft", "energy_above_hull_meV_per_atom": 60, "band_gap_eV": 0.0, "magnetic_order": "none"}, "notes_on_the_results": {"notes": ["The valence and conduction bands overlap, by at least 0.09 eV."]}, "run_times": {"this_property": ["HSE06 single point with band energies (6 atoms, 243 k-points, bands at 4 k-points): 15 s on 16 vCPUs (AMD EPYC)."]}}